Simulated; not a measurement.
{"subject": "β-Ga₂O₃ with Ce on 2.5% of the Ga sites (9.5×10²⁰ cm⁻³)", "series": ["Dopants on 2.5% of the Ga sites of β-Ga₂O₃ (9.5×10²⁰ cm⁻³)", "Ce on Ga in β-Ga₂O₃"], "host": {"name": "β-Ga₂O₃", "space_group": "C2/m", "conventional_vectors_ang": {"a": [12.256, 0.0, 0.005], "b": [0.0, 3.04, 0.0], "c": [-1.389, 0.0, 5.641]}, "about": "Its lattice was relaxed beforehand in our DFT code, with r²SCAN.", "conduction_edge_at": "Γ", "valence_edge_at": "a point 0.70 Å⁻¹ from Γ"}, "cell": {"about": "One neutral dopant in a periodic cell with the undoped lattice, so the dopants form an ordered array, all of them substitutional, with no pairs, clusters or compensating defects. It doesn't show whether so much can be dissolved, or how much of it would be active in a real sample. In particular, one neutral dopant can't form a negative DX centre by taking another's electron.", "formula": "Ga39O60Ce", "nearest_dopants_apart_ang": 10.6, "vectors_ang": [[4.74, 7.599, 5.643], [-4.74, 7.599, -5.643], [-2.777, 0.0, 11.282]]}, "structure": {"method": "r²SCAN in VASP 6.6.1 (our patched build), on a k-mesh of 3×3×3, through Γ, with our own optimiser. PBEsol first relaxed 12 starts with no symmetry in a cell of 60 atoms: the dopant on each of the 2 distinct sites, and on the best one or two, with its neighbours moved out or in, with a bond broken in either of two ways, and shaken. r²SCAN then relaxed the lowest few there, each with the symmetry that it nearly had, and the best once more with no symmetry and a bond stretched. The lowest, and up to three others that might be lower at this concentration, were then relaxed in this cell. A form with less symmetry is taken only if it's lower by about 0.03 eV. In r²SCAN, a dopant whose valence differs from the replaced atom's began with a moment, and unless one is given lost it, or was lower without it. A hybrid's own relaxation, which wasn't run, might trap a carrier that this leaves free.", "site": "Ga 4i, beside 6 O", "point_group": "m", "keeps_the_site's_symmetry": true, "dopant's_move_ang": 0.27, "bonds_ang": ["O 2.203", "O 2.221", "O 2.221", "O 2.346", "O 2.389", "O 2.389"], "the_replaced_atom's_bonds_ang": ["O 1.938", "O 1.945", "O 1.945", "O 2.012", "O 2.073", "O 2.073"], "atoms_near_the_dopant_ang": ["Ce 0.000 0.000 0.000", "O 2.201 0.000 0.103", "O -0.565 1.859 1.076", "O -0.566 -1.859 1.076", "O -2.107 0.000 -1.033", "O 0.086 1.672 -1.705", "O 0.086 -1.672 -1.705", "O 0.995 0.000 2.759", "Ga -0.054 3.140 -0.265", "Ga -0.054 -3.140 -0.265", "Ga 0.042 1.603 2.784", "Ga 0.042 -1.603 2.785", "Ga -1.794 1.533 -2.375", "Ga -1.794 -1.533 -2.375", "Ga -3.367 0.000 0.339", "Ga 3.022 -1.591 0.399", "Ga 3.022 1.591 0.399", "O -2.782 0.000 2.094", "O 1.867 -3.013 0.096", "O 1.867 3.013 0.096", "O 2.406 0.000 -2.665", "Ga 1.435 1.543 -2.972", "Ga 1.435 -1.543 -2.972", "O -1.956 3.067 -0.954", "O -1.956 -3.067 -0.954", "O -1.387 0.000 -3.512"]}, "lattice_strain": {"method": "r²SCAN in VASP 6.6.1 (our patched build): the doped cell's stress, less the undoped cell's and corrected for the plane waves' cutoff and the forces left on its atoms, over the host's stiffness. This is the strain that would free the cell, to first order, averaged over the dopant's orientations. It includes the free carriers' own effect. The bands below are at the undoped lattice, and the gap's further change is the undoped host's under this strain, in r²SCAN.", "known_error": "Against measured lattices, for 17 dopants in Si, Ge, diamond, GaAs, GaSb and two oxides, the median error in the strain over the dopants' density was 0.25 Å³, or 9%, with every sign right, which passed our check. In those oxides, Nb's in SrTiO₃ was 1% too large, and Sn's in In₂O₃ 37% too small. It has no layered host. ", "mean_linear_strain_percent": 0.579, "by_axis_percent": {"along a": 0.64, "along b": 0.733, "normal to a and b": 0.365}, "linear_strain_over_the_dopants'_density_ang3": 6.09, "gap's_further_change_eV": -0.138}, "bands": {"method": "Each method is a self-consistent run in VASP 6.6.1 (our patched build) on the structure above, with a Gaussian smearing of 0.08 eV and no spin–orbit coupling. Our own script unfolds its orbitals by projecting them on the host's Bloch states. A doped cell's band edge is where most of the weight of the host's edge state has gone, so the dopant's own states may lie in the gap beyond it. Where the dopant splits degenerate states, an edge or valley is the mean of those that fold onto one k-point of the cell. Changes are from the same cell with no dopant, and an edge's own shift is against the mean potential at the cores of the host's atoms beyond the dopant's neighbours. A share on an atom is that of the weight within all the atoms' spheres. Carriers count as free where over half of their orbital (or 35%, if that gives a whole number of them) lies on the host's few states nearest the edge, or nearly all on its nearest dozen, and the edge itself holds some. Two filled orbitals that share one such state evenly count as one. The plane waves reach 430 eV, with the PAW files Ce_GW, Ga_d_GW and O_GW. The undoped host's Fermi surface for that many carriers comes from fine k-meshes of its primitive cell, in the same method, at 0 K, and gives the rigid bands' values. The unfolded band's shift and slope at one pair of k-points then give the values with the dopant, and those with the same carriers in a uniform background in its place. Those points lie away from the array's Bragg planes, on HSE06's surface for the nearest of 0.5, 1, 2 or 3 carriers in the cell. An ordered array also slows an orbital just by mixing in the host's states that it folds nearby, as a random alloy wouldn't. So the slope is divided by that which the same mixture of up to 14 of the nearest would have in the rigid bands. The Fermi level and the edges keep the array's repulsion between those states, except among nearly level ones, whose mean is taken. The optical mass is ne²/ε₀ωp², with ωp unscreened, so a measured plasma edge lies lower by about √ε∞. It has no enhancement by phonons. None of these functionals has the carriers' dynamical screening, which narrows a real doped crystal's gap, and only the hybrid has part of their exchange. The absorption edge is the lowest vertical transition that the carriers don't block, whether or not it's allowed, with no excitons or band tails. The band that holds no carriers is taken to shift as its edge does. The array folds host states near the conduction edge onto each other, and the dopant's self-consistent potential mixes them. The scattering potential is the root-mean-square matrix element between those that first become nearly level, about 1.19 eV from the edge and 0.67 Å⁻¹ apart, times the cell's volume. Where a second band is nearly level at the same wavevector, the mean includes the element with it too, which may be zero by symmetry. In the Born approximation the rate of scattering between them goes as its square. It isn't a mobility, and says nothing of scattering between other states. It's left out where the dopant mixes them strongly with further levels. Levels are from the doped cell's valence edge, and their ranges are over the k-points that were run. The dopant's own are the states with over a quarter of their weight on it, within the energies that were looked at. For these levels, an edge that isn't well defined is taken as the undoped cell's, aligned by the potential at the cores, or, in a cell with no free carriers or partly filled band, as its lowest empty level, if that is higher.", "known_error": "The masses missed our check against measured plasma energies: for 10 pairs of host and dopant, HSE06's median error was 32%, and the meta-GGAs' 19 to 34%. In HSE06, Mo in In₂O₃ got no mass, and counts as a miss. P in Ge was within 1%, Sn in In₂O₃ about 10% too light, C in GaAs 45% too heavy, and Nb in SrTiO₃ 65% too light. Two labs' masses for Al in ZnO themselves differ by a factor of 1.8. The rise of the absorption edge, or of the Fermi level over the valence edge, missed our check: for 10 donors in oxides and GaN, HSE06's was always above the measured one, by a median of 0.24 eV, or 82%, and the meta-GGAs' by 0.23 to 0.29 eV. It had the right order in 39 of the 41 pairs of one lab's samples that differ by over 0.05 eV. The gap's narrowing by carriers missed our check: for Si in β-Ga₂O₃ and Zn in GaAs, HSE06 gave only about 12% of that inferred from measurements, and the meta-GGAs about 5%. Which of a dopant's carriers are bound, and its own levels, weren't checked against measurements, and one dopant in a cell can't be a mixture of charge states. Mo on 6.25% of In₂O₃'s In sites has no free electrons here in HSE06, though measured Mo-doped films have 2 to 5×10²⁰ cm⁻³. In our tests on F in ZnO and Al in Si, a cutoff of 620 eV with finer grids moved the meta-GGAs' change of gap, Fermi level and mass by at most 1%. For Al in 54 atoms of Si, a finer k-mesh moved HSE06's by 3%, 1% and under 1%. The array's shape matters. For 147 dopants in two shapes of cell, scaled to one concentration, r²SCAN's change of gap differed by a median of 0.012 eV (28% of it), and for one in ten by over 0.04 eV, or more than its own size. Between two shapes of cell, for 120 donors and acceptors in r²SCAN, the dopant's effect on the Fermi level differed by a median of 0.006 eV (2% of its depth), and for one in ten by over 0.04 eV (9%). Its effect on the mass differed by under 4% of the mass for nine in ten. ", "r²SCAN, a meta-GGA": {"k_mesh": "3×3×3, through Γ", "spin": "It was started with a moment, and the array's moments are all parallel. An edge's level is the two spins' mean.", "outcome": "States that aren't host-like lie at the Fermi level and pin it, so each dopant gives about 0.3 free electrons to the host's conduction band, or 2.9×10²⁰ cm⁻³. That is our estimate of what the band holds once it has one Fermi level with those states, whose own levels are held fixed. The run's coarse k-mesh counts 0.19. It's more sensitive still to the dopant's bonds, which are r²SCAN's in every method. ", "undoped_gap_eV": 2.964, "gap_change_eV": 0.108, "conduction_edge": {"shift_eV": 0.097, "weight_kept_percent": 94, "on_the_dopant_percent": 0.4, "minority_spin_over_majority_eV": 0.003}, "valence_edge": {"shift_eV": -0.011, "weight_kept_percent": 92, "on_the_dopant_percent": 0.3, "minority_spin_over_majority_eV": 0.003}, "free_electrons": {"with_the_dopant": {"fermi_level_above_the_conduction_edge_eV": 0.519, "fermi_level_above_the_valence_edge_eV": 3.591, "absorption_edge's_rise_eV": 0.626, "optical_mass_in_electron_masses": 0.346, "unscreened_plasma_energy_eV": 1.07}, "undoped_with_rigid_bands": {"fermi_level_above_the_conduction_edge_eV": 0.532, "absorption_edge's_rise_eV": 0.532, "optical_mass_in_electron_masses": 0.339, "optical_mass_by_axis": {"along a": 0.344, "along b": 0.342, "normal to a and b": 0.331}, "unscreened_plasma_energy_eV": 1.08, "states_at_the_fermi_level_per_eV_cm3": 9.2e+20}, "rigid_bands'_change_with_spin_orbit_coupling": {"fermi_level's_depth_eV": 0.0, "optical_mass_percent": 0}}, "conduction_band_at_the_level_that_0.5_electrons_for_each_dopant_would_reach": {"slope_over_the_undoped_band's": 0.98, "with_only_the_seven_nearest_put_down_to_the_array": 0.97, "with_the_array's_own_slowing": 0.96, "weight_kept_percent": 90, "on_the_dopant_percent": 3.2, "mostly_in_its_shell": "f", "on_the_replaced_atom_when_undoped_percent": 1.3}, "scattering_potential_for_electrons_eV_ang3": 26.0, "dopant's_own_levels": [{"shell": "f", "lies": "in the conduction band", "spin": "majority", "mean_eV": 3.58, "range_eV": [3.57, 3.58], "filled_percent": 81, "on_the_dopant_percent": 97}, {"shell": "f", "lies": "in the conduction band", "spin": "majority", "mean_eV": 5.03, "range_eV": [4.73, 5.28], "filled_percent": 0, "on_the_dopant_percent": 90}, {"shell": "f", "lies": "in the conduction band", "spin": "minority", "mean_eV": 5.47, "range_eV": [5.19, 6.04], "filled_percent": 0, "on_the_dopant_percent": 85}], "energies_looked_at_eV": [-1.2, 6.6]}, "TASK, a meta-GGA made for band gaps": {"k_mesh": "3×3×3, through Γ", "spin": "It was started with a moment, and the array's moments are all parallel. An edge's level is the two spins' mean.", "outcome": "States that aren't host-like lie at the Fermi level and pin it, so each dopant gives about 0.26 free electrons to the host's conduction band, or 2.5×10²⁰ cm⁻³. That is our estimate of what the band holds once it has one Fermi level with those states, whose own levels are held fixed. The run's coarse k-mesh counts 0.14. It's more sensitive still to the dopant's bonds, which are r²SCAN's in every method. ", "moment_bohr_magnetons": {"in_the_dopant's_sphere": 0.82, "in_its_neighbours'": -0.04}, "undoped_gap_eV": 4.059, "conduction_edge": {"shift_eV": 0.089, "weight_kept_percent": 94, "on_the_dopant_percent": 0.4, "minority_spin_over_majority_eV": 0.005}, "valence_edge": {"note": "It isn't well defined, since the dopant spreads its weight over levels that lie well apart."}, "free_electrons": {"with_the_dopant": {"fermi_level_above_the_conduction_edge_eV": 0.433}, "undoped_with_rigid_bands": {"fermi_level_above_the_conduction_edge_eV": 0.443, "absorption_edge's_rise_eV": 0.443, "optical_mass_in_electron_masses": 0.356, "optical_mass_by_axis": {"along a": 0.367, "along b": 0.356, "normal to a and b": 0.347}, "unscreened_plasma_energy_eV": 0.979, "states_at_the_fermi_level_per_eV_cm3": 9.2e+20}}, "conduction_band_at_the_level_that_0.5_electrons_for_each_dopant_would_reach": {"slope_over_the_undoped_band's": 0.99, "with_only_the_seven_nearest_put_down_to_the_array": 0.98, "with_the_array's_own_slowing": 0.97, "weight_kept_percent": 92, "on_the_dopant_percent": 2.2, "mostly_in_its_shell": "f", "on_the_replaced_atom_when_undoped_percent": 1.4}, "scattering_potential_for_electrons_eV_ang3": 31.0, "dopant's_own_levels": [{"shell": "f", "lies": "in the conduction band", "spin": "majority", "mean_eV": 4.57, "range_eV": [4.57, 4.57], "filled_percent": 86, "on_the_dopant_percent": 98}, {"shell": "f", "lies": "in the conduction band", "spin": "majority", "mean_eV": 5.75, "range_eV": [5.54, 5.94], "filled_percent": 0, "on_the_dopant_percent": 91}, {"shell": "f", "lies": "in the conduction band", "spin": "minority", "mean_eV": 6.43, "range_eV": [6.16, 6.84], "filled_percent": 0, "on_the_dopant_percent": 87}], "energies_looked_at_eV": [-1.2, 7.6], "notes": ["The sampled k-points lie too far beyond this Fermi surface to give a mass with the dopant."]}, "LAK, a meta-GGA made for gaps and bonding": {"k_mesh": "3×3×3, through Γ", "spin": "It was started with a moment, and the array's moments are all parallel. An edge's level is the two spins' mean.", "outcome": "States that aren't host-like lie at the Fermi level and pin it, so each dopant gives about 0.26 free electrons to the host's conduction band, or 2.5×10²⁰ cm⁻³. That is our estimate of what the band holds once it has one Fermi level with those states, whose own levels are held fixed. The run's coarse k-mesh counts 0.13. It's more sensitive still to the dopant's bonds, which are r²SCAN's in every method. ", "moment_bohr_magnetons": {"in_the_dopant's_sphere": -0.88, "in_its_neighbours'": 0.04}, "undoped_gap_eV": 3.245, "gap_change_eV": 0.108, "conduction_edge": {"shift_eV": 0.105, "weight_kept_percent": 94, "on_the_dopant_percent": 0.4, "minority_spin_over_majority_eV": 0.003}, "valence_edge": {"shift_eV": -0.003, "weight_kept_percent": 91, "on_the_dopant_percent": 0.4, "minority_spin_over_majority_eV": 0.0}, "free_electrons": {"with_the_dopant": {"fermi_level_above_the_conduction_edge_eV": 0.463, "fermi_level_above_the_valence_edge_eV": 3.817, "absorption_edge's_rise_eV": 0.571}, "undoped_with_rigid_bands": {"fermi_level_above_the_conduction_edge_eV": 0.475, "absorption_edge's_rise_eV": 0.475, "optical_mass_in_electron_masses": 0.338, "optical_mass_by_axis": {"along a": 0.343, "along b": 0.341, "normal to a and b": 0.331}, "unscreened_plasma_energy_eV": 1.0, "states_at_the_fermi_level_per_eV_cm3": 8.7e+20}}, "conduction_band_at_the_level_that_0.5_electrons_for_each_dopant_would_reach": {"slope_over_the_undoped_band's": 0.98, "with_only_the_seven_nearest_put_down_to_the_array": 0.97, "with_the_array's_own_slowing": 0.97, "weight_kept_percent": 91, "on_the_dopant_percent": 2.3, "mostly_in_its_shell": "f", "on_the_replaced_atom_when_undoped_percent": 1.4}, "scattering_potential_for_electrons_eV_ang3": 29.0, "dopant's_own_levels": [{"shell": "f", "lies": "in the conduction band", "spin": "majority", "mean_eV": 3.81, "range_eV": [3.8, 3.81], "filled_percent": 87, "on_the_dopant_percent": 98}, {"shell": "f", "lies": "in the conduction band", "spin": "majority", "mean_eV": 5.39, "range_eV": [5.19, 5.56], "filled_percent": 0, "on_the_dopant_percent": 88}, {"shell": "f", "lies": "in the conduction band", "spin": "majority", "mean_eV": 5.93, "range_eV": [5.83, 6.03], "filled_percent": 0, "on_the_dopant_percent": 89}, {"shell": "f", "lies": "in the conduction band", "spin": "minority", "mean_eV": 6.16, "range_eV": [5.87, 6.8], "filled_percent": 0, "on_the_dopant_percent": 78}], "energies_looked_at_eV": [-1.2, 6.9], "notes": ["The sampled k-points lie too far beyond this Fermi surface to give a mass with the dopant."]}, "no_result": {"HSE06": "It wasn't run in this cell."}}, "run_times": ["PBEsol relaxation of a doped cell in VASP, 13 runs (60 atoms): 830 to 2,310 s each on 8 vCPUs (AMD EPYC, Intel Xeon).", "r²SCAN relaxation of a doped cell in VASP, 13 runs (60 to 100 atoms): 1,505 to 10,930 s each on 32 vCPUs (AMD EPYC, Intel Xeon).", "r²SCAN bands of the doped cell in VASP (100 atoms): 4,569 s on 32 vCPUs (AMD EPYC).", "r²SCAN bands of the undoped cell in VASP (100 atoms): 1,209 s on 32 vCPUs (Intel Xeon).", "TASK bands of the doped cell in VASP (100 atoms): 6,866 s on 32 vCPUs (AMD EPYC).", "TASK bands of the undoped cell in VASP (100 atoms): 1,271 s on 32 vCPUs (AMD EPYC).", "LAK bands of the doped cell in VASP (100 atoms): 5,252 s on 32 vCPUs (Intel Xeon).", "LAK bands of the undoped cell in VASP (100 atoms): 1,454 s on 32 vCPUs (AMD EPYC).", "r²SCAN stress of the doped cell in VASP (100 atoms): 8,475 s on 32 vCPUs (AMD EPYC).", "r²SCAN stress of the undoped cell in VASP (100 atoms): 1,698 s on 32 vCPUs (AMD EPYC)."]}